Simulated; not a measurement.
{"formula": "LiZnP", "space_group": "F-43m", "property": "the gap and the moments in a hybrid functional", "method": {"name": "a hybrid functional, starting from the crystal as relaxed in r²SCAN", "program": "dft", "settings": {"hybrid": "B3LYP"}, "run_in": "B3LYP", "as_run": ["The DFT code calculated the crystal as relaxed in r²SCAN, with no atom moved, in B3LYP, which has 20% exact exchange at every range, with parameters fitted to molecules."], "in_general": "Bands and any moments are made self-consistent in the hybrid from the ground state's magnetic order, with atoms held and without spin–orbit coupling. The less a crystal screens, the more exact exchange it needs. In our tests against 125 nonmagnetic solids' measured gaps, HSE06 was mostly nearer where PBE0 gave under 5 eV, which averaged 0.5 too wide. PBE0 was nearer above. Beyond 6.5 eV both fell short. The DFT code gives the levels and the moments, and our own scripts find the band edges among them."}, "notes": ["The DFT code calculated the crystal as relaxed in r²SCAN, with no atom moved, in B3LYP, which has 20% exact exchange at every range, with parameters fitted to molecules."], "structure": {"cell": {"a": 5.705}, "sites": [["Li", "4a", 0, 0, 0], ["Zn", "4b", 0.5, 0.5, 0.5], ["P", "4c", 0.25, 0.25, 0.25]], "relaxed_in": "r²SCAN", "starting_structure": "a measured one from the Crystallography Open Database"}, "values": {"band_gap_by_B3LYP_in_eV": 2.52}, "notes_on_the_results": {"notes": ["Band gap (B3LYP): 2.52 eV, indirect, from Γ to X. The least direct gap is 2.88 eV, at Γ. r²SCAN's own gap is 1.58 eV, and its least direct gap is 2.17 eV."]}, "run_times": {"this_calculation": ["B3LYP single point (3 atoms, 6×6×6 k-mesh): 4 s on 16 vCPUs (AMD EPYC)."]}}